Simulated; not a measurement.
{"formula": "LiMnGeO4", "space_group": "Imma", "property": "electric field gradients and quadrupole couplings", "method": {"name": "r²SCAN+U (U = 1.7 eV on Mn)", "program": "dft", "known_error": "In our tests on 74 crystals, none a known magnet or with a U, 83 quadrupole couplings lay typically 10% from the measured ones, but small ones can be far off, and in four salts with nearly degenerate d orbitals Fe's Mössbauer splittings were mostly 1.6 to 3 times too large."}, "notes": ["The gradients are for atoms at rest. Vzz is the tensor's principal value of largest size. A coupling is the size of eQVzz/h, for the isotope's tabulated quadrupole moment Q (Stone, IAEA, INDC(NDS)-0833, 2021). A site's number counts its element's sites in the structure's order.", "The gradients are those of the magnetic state, whose order, uneven filling of the orbitals or slight distortion can give a site a gradient or an asymmetry that the structure's symmetry forbids. Where it makes a site's atoms differ, the largest is given. An NQR line leaves out the hyperfine field of that order, which would split it.", "The remaining notes are on the crystal's structure and ground state.", "In our tests on oxides, the gap in r²SCAN with a U missed measured ones by 0.5 eV on average, and was about as often too wide as too narrow.", "r²SCAN+U can choose the wrong magnetic order, or give one to a crystal that really has none."], "caution": "Some of these results are doubtful; see the notes after them.", "values": {"sites": {"Li": {"Vzz_1e21_V_per_m2": 0.083, "asymmetry": 0.45, "isotope": "7Li", "quadrupole_coupling_size_MHz": 0.081, "highest_NQR_line_MHz": 0.042}, "Mn": {"Vzz_1e21_V_per_m2": -3.29, "asymmetry": 0.91, "Vzz_axis": "at 63° to its shortest bond (to O)", "isotope": "55Mn", "quadrupole_coupling_size_MHz": 26.2, "highest_NQR_line_MHz": 7.04}, "Ge": {"Vzz_1e21_V_per_m2": 4.87, "asymmetry": 0.83, "isotope": "73Ge", "quadrupole_coupling_size_MHz": 23.1, "highest_NQR_line_MHz": 3.62}, "O1": {"Vzz_1e21_V_per_m2": 6.31, "asymmetry": 0.94, "isotope": "17O", "quadrupole_coupling_size_MHz": 3.91, "highest_NQR_line_MHz": 1.04}, "O2": {"Vzz_1e21_V_per_m2": -3.76, "asymmetry": 0.75, "isotope": "17O", "quadrupole_coupling_size_MHz": 2.33, "highest_NQR_line_MHz": 0.643}}}, "structure": {"cell": {"a": 5.649, "b": 5.732, "c": 8.77}, "sites": [["Li", "4e", 0, 0.25, 0.6145], ["Mn", "4a", 0, 0, 0], ["Ge", "4c", 0.25, 0.25, 0.25], ["O", "8h", 0, 0.0295, 0.2519], ["O", "8i", 0.2277, 0.25, 0.0283]], "relaxed_in": "r²SCAN+U (U = 1.7 eV on Mn)", "starting_structure": "a guess, made by putting other elements into another crystal's structure, and relaxing or resizing it with learned potentials"}, "ground_state": {"method": "r²SCAN+U", "program": "dft", "energy_above_hull_meV_per_atom": 0, "magnetic_order": "antiferromagnetic"}, "notes_on_the_results": {"notes": ["By Löwdin's projections, Mn's d orbitals hold 5.04 electrons, and dxy + dx²−y² − (dxz + dyz)/2 − dz² is −0.19, with z along the axis of Vzz. These counts move charge from anions to cations, so they compare only between sites with like neighbours, and to about 0.03 electron. A positive imbalance makes Vzz more positive, but uneven p orbitals, which aren't counted, often outweigh it.", "Where the asymmetry is near 1, Vzz's sign and axis say little.", "The remaining notes are on the crystal's structure and ground state.", "The electrons with a U may settle in several states, and this is the lowest that a search found in this cell."]}, "run_times": {"this_property": ["r²SCAN+U single point with electric field gradients (14 atoms, 300 k-points, spin-polarised): 30 s on 16 vCPUs (Intel Xeon).", "r²SCAN+U single point (14 atoms, 300 k-points, spin-polarised): 41 s on 16 vCPUs (Intel Xeon).", "Together these used 19 vCPU-minutes."]}}